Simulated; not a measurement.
{"fragment": "N", "formula": "N", "covered_by": "acac*, 4 in the cell, or 2.5 a nm²", "abbreviations": {"acac": "acetylacetonate, C5H7O2"}, "face": "Ru(0001)", "about": "Part of a network of reactions for the thermal atomic layer deposition of Ru on itself. The slab was cut from the crystal at rev-vdW-DF2's lattice (a = 2.711, c = 4.276 Å), and is 6.4 Å thick, with its lowest 50% of atoms held. In rev-vdW-DF2's tests of this slab with Cl, CO and an adatom, a finer k-mesh than the energies' moved an energy of adsorption by up to 0.01 eV (0.5%), a wider cell (where the site was the same) by 0.01 eV (0.6%), and more held layers by 0.07 eV (3.3%), where the percentages are of those energies' mean size.", "method": "Plane-wave PAW DFT in our DFT code. rev-vdW-DF2 made the structures and vibrations, from starts that learned potentials proposed, and r²SCAN+rVV10, optB88-vdW and RPBE are single points on those structures. optB88-vdW is close kin to rev-vdW-DF2, so their agreement shows little. RPBE has no dispersion, so it binds large fragments too weakly, to the slab and to each other. A star marks what is adsorbed. Energies are electronic, with no zero-point energy unless they say so. PET-MAD ran with D3 dispersion. The slab is Ru100, with its lowest 50 atoms held, in a cell of 1.59 nm² by 25 Å, with a dipole correction. Its k-mesh is 2×2 shifted for structures and 3×3 shifted for energies, which are extrapolated from a Gaussian smearing of 0.2 eV. Each energy had a search for lower electronic states. rev-vdW-DF2's also tested for a magnet, and the other methods have spin only where it found one. In a bond or a structure the slab's atoms are marked (s) and the layer's (l), and z is from the slab's highest atom under the layer alone. Atoms count as bonded within 1.22 times the sum of their covalent radii plus 0.1 Å, and hollows of different stacking aren't told apart. Wavenumbers are with the slab held still, so by the reduced mass the stretch of a bond to one of its atoms is too low, by up to about half where that atom is much the lighter. The layer is held still too, so the stretch of a heavy atom's bond to one of its light atoms can be several times too low. The layer's copies are spectators, and whatever the equation names is added to them. Every structure has that same count, which stay whole on the slab but are arranged anew, and its energy is taken against the layer alone, as its own search arranged it, which needn't be the lowest way. What is added can squeeze the spectators into the rest of a small cell, which can cost more than on a wide face at this coverage. Only a metal atom that is added, bare or in a complex, may bond to spectators, and not if one of its ligands is their like. Any other bond to one counts as another species, and so as another step. Whether such a layer would form, or last at a process's temperature, isn't tested here.", "the_layer_alone_in_rev-vdW-DF2": {"copies_by_their_bonds": {"C to 1 Ru (×2); O to 1 Ru (×2)": 2, "C to 1 Ru (×3); O to 1 Ru; O to 2 Ru": 1, "C to 1 Ru; H to 1 Ru (×2); O to 1 Ru (×2)": 1}}, "known_errors": ["Against 9 binding energies of H, O and small molecules on Ru, Rh and Ir, derived from measurements, the mean absolute error was 0.33 eV (29% of the mean size) in rev-vdW-DF2, 0.49 (43%) in r²SCAN+rVV10, 0.33 (29%) in optB88-vdW and 0.29 (25%) in RPBE. In rev-vdW-DF2, all of them were too strong. RPBE's error is mostly that of NH₃ and two alkanes, which it binds too weakly or not at all. In rev-vdW-DF2, 7 differences between them of over 0.2 eV (0.61 on average) were 25% off, and 100% had the right sign. So rev-vdW-DF2 missed our pass mark (0.2 eV and 25%, with differences under 50% off and 85% right in sign). Trends between faces are barely tested. No measured case had a halogen, a precursor or a large ligand, or was on Mo or a compound.", "That check is of clean faces. Among spectators only two values were checked, water's binding among O on Ru and CO's barrier to burning among O on Rh (with 0.44 of a layer, against the measured 0.5), and the mean absolute error was 0.18 eV (20% of the mean size) in rev-vdW-DF2, 0.33 (37%) in r²SCAN+rVV10, 0.18 (21%) in optB88-vdW and 0.27 (30%) in RPBE. These are too few for a pass.", "A lower arrangement may exist. A fragment that is no step's reactant has seldom had such a start.", "Of 161 random states and tops on covered faces, a search twice as long from another seed found one lower by over 0.1 eV for 29 (18%), by 1.12 eV at most, and only a higher one for 25. It found one for 1 of the 2 that had none.", "In 14 random cases with no spin in the narrower cells, VASP's r²SCAN+rVV10 gave the saddles' heights over their two ends within 0.008 eV of this program's on average (1.0% of their mean size), and 0.04 eV at worst."], "search": "The learned potential PET-MAD relaxed 73 starts, and then 32 changes to the lowest. Some were set aside, as a spectator broke up (15 starts); it bonded to a spectator (1 start). Another learned potential relaxed the lowest again. DFT relaxed 4 of the proposed structures.", "reaction": "NH3(g) → N* + 1.5 H2(g)", "its_energy_eV": {"covered": {"rev-vdW-DF2": -0.21, "r²SCAN+rVV10": -0.08, "optB88-vdW": -0.26, "RPBE": 0.08, "range": "0.34 eV, 216% of their mean size (0.18 eV without RPBE)", "signs": "differ, but only by RPBE's"}, "clean": {"rev-vdW-DF2": -0.37, "r²SCAN+rVV10": -0.38, "optB88-vdW": -0.38, "RPBE": 0.05}}, "rise_from_the_clean_face_eV": {"rev-vdW-DF2": 0.16, "r²SCAN+rVV10": 0.3, "optB88-vdW": 0.12, "RPBE": 0.03, "range": "0.27 eV, 177% of their mean size (0.18 eV without RPBE)", "signs": "too near zero to tell"}, "in_rev-vdW-DF2": {"bonded": "N to 3 Ru", "bonded_on_the_clean_face": "N to 3 Ru", "bonds_to_the_slab_Å": {"N1–Ru(s)": [1.88, 1.91, 1.99]}, "bader_charge_e": -0.88, "work_function_eV": {"the_layer_alone": 3.63, "with_it": 3.53}, "wavenumbers_cm-1": "449 502 577", "to_the_nearest_spectators_Å": ["N1–H(l) 2.77", "N1–C(l) 2.86", "N1–H(l) 5.27"], "structure_Å": "N1 0.00 0.00 0.97; Ru(s) -1.27 -0.87 -0.11; Ru(s) 1.54 -0.87 0.07; Ru(s) 0.11 1.59 -0.07; H(l) -2.11 -0.14 2.77; C(l) 2.57 -0.61 2.08; H(l) -3.44 3.91 1.76"}, "notes": ["Some of the clean face's values are from a cell of another width."], "run_times": ["a search for a fragment's layers with the learned potential PET-MAD (226 atoms): 8,138 s on 16 vCPUs (AMD EPYC).", "anneals by molecular dynamics, and relaxations with a learned potential, and not DFT (156 atoms): 108 s on one shared H100.", "relaxations with a learned potential, and not DFT, 2 runs (156 to 157 atoms): 3 to 7 s each on one shared H100.", "rev-vdW-DF2 relaxation of a slab in our DFT code, 9 runs (156 to 157 atoms): 301 to 2,027 s each on 16 vCPUs (AMD EPYC, Intel Xeon).", "a run of our DFT code that needed more memory (156 atoms): 382 s on 16 vCPUs (AMD EPYC).", "rev-vdW-DF2 single point on a slab in our DFT code, with a search for lower electronic states (156 atoms): 546 s on 32 vCPUs (AMD EPYC).", "a search for a fragment's poses with the learned potential PET-MAD (101 atoms): 87 s on 16 vCPUs (Intel Xeon).", "a search for a fragment's poses among spectators with the learned potential PET-MAD (157 atoms): 865 s on 16 vCPUs (Intel Xeon).", "rev-vdW-DF2 single point on a slab in our DFT code, with a search for lower electronic states, 3 runs (156 to 157 atoms): 96 to 2,768 s each on 16 vCPUs (AMD EPYC, Intel Xeon).", "r²SCAN+rVV10 single point on a slab in our DFT code, with a search for lower electronic states, 2 runs (156 to 157 atoms): 575 to 1,262 s each on 16 vCPUs (AMD EPYC, Intel Xeon).", "optB88-vdW single point on a slab in our DFT code, with a search for lower electronic states, 2 runs (156 to 157 atoms): 174 to 251 s each on 16 vCPUs (AMD EPYC).", "RPBE single point on a slab in our DFT code, with a search for lower electronic states, 2 runs (156 to 157 atoms): 94 to 143 s each on 16 vCPUs (AMD EPYC).", "rev-vdW-DF2 force constants of an adsorbate by finite differences in our DFT code (157 atoms): 179 s on 16 vCPUs (AMD EPYC)."]}